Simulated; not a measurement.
{"property": "formation energy and charge levels of a defect in a 2D semiconductor or insulator", "host": "monolayer MoSSe (Janus 2H)", "formula": "MoSSe", "defect": "Si on a site of S", "symbol": "Si_S", "series": ["Atoms on a site of S, in monolayer MoSSe, with what is put in changing", "Monolayers with Si on the site of an anion, with the host changing"], "method": "Plane-wave PAW DFT in our DFT code, on a free-standing monolayer that repeats only in its plane, with no symmetry and no vibrations. r²SCAN+rVV10 made 68 rough relaxations in a cell of 48 sites at one k-point, from different sites, remade bonds, random moves and net spins, and from the lowest neutral shapes among 120 relaxations in a learned potential. The search had no starts from the learned potential PET-MAD. In 3,051 other cases its starts gave a neutral form over 0.1 eV (4% of a typical gap) below the other first starts' in 1.0%, and such a form of another defect in 2.4%. That test covered only neutral states. r²SCAN+rVV10 relaxed the lowest few at each charge in the main cell of 108 sites at Γ, and HSE06, which has no dispersion here, relaxed the lowest few of those, and each charge's shape at the next. r²SCAN+rVV10 also tried HSE06's lowest. rev-vdW-DF2 relaxed only r²SCAN+rVV10's lowest, or failing that HSE06's. Each of these three functionals has its own lattice, which is held. Forces were brought under 0.025 eV/Å. The charges from −2 to +2 were tried. The screened hybrid is a single point on HSE06's structure. It is r²SCAN with a share of exact exchange that follows the sheet's calculated screening, from 6% at short range to 100% at long range. Spin–orbit coupling is only in the values that name it, which are single points with any moment along the normal. Each listed charge's lowest state in the main cell was tested by our DFT code's search for lower electronic states. A charged cell is corrected to a lone defect by our own form of the dielectric-slab correction (after Komsa and others, Phys. Rev. X 4, 031044), with r²SCAN+rVV10's static polarisabilities and the far atoms' potentials.", "lab_check_and_known_error": "This kind missed its lab check for levels, sites and ionisation energies, and passed it for the type of doping. The levels were measured by tunnelling in Mo and W dichalcogenides on substrates, while these sheets are free, and are themselves uncertain by 0.1 to 0.35 eV. With spin–orbit shifts added, HSE06's one-electron levels missed 21 measured depths by 0.30 eV on average (14% of the gap, against a mark of 10%), mostly by being shallower, and ordered 87% of clearly different pairs rightly. Its charge transition levels missed 12 by 0.29 eV (15%), the screened hybrid's by 0.27 (14%), and both ordered only 55% rightly. HSE06 had the measured type of doping in 24 of 26 cases, and the site, shape or spin in 10 of 14, some of them measured on thicker crystals, and two hosts' ionisation energies missed by 3% on average. Before doubtful measurements were set aside those were 25 of 29, 10 of 15 and, for three hosts, 6%. No formation energy was checked against a measurement. In r²SCAN+rVV10, and mostly in Mo and W dichalcogenides, a cell about twice as large moved formation energies and levels by 0.02 eV on average (under 1% of the mean energy or gap), though a shallow carrier's can move by 0.2. In that functional VASP repeated 49 formation energies to 0.02 eV on average (0.7% of their mean size), and 99 levels to under 0.01 eV (0.3% of the gap). In 59 cases from across this kind, a search with three times the starts found an HSE06 state that was over 0.1 eV lower (4% of a typical gap) at 10 of 195 charges, by up to 0.85 eV, though at none in a Mo or W dichalcogenide.", "definitions": "A defect counts as named while its guests stay near their sites and no other atom leaves its own by most of a bond. Other defects of the same atoms, such as swaps, weren't searched in full. Charge transition levels are thermodynamic, between the lowest shapes and spins found at each charge, and include the weakly screened energy of charging a sheet in vacuum. Of the band gaps, only the screened hybrid's and G₀W₀'s have that energy too, so a level just beyond another method's edge (a negative depth) can be inside a free sheet's gap. The screened hybrid's depths can be a few tenths of an eV too large, as its gap is mostly wider than G₀W₀'s and lacks spin–orbit coupling. A substrate or a dielectric would narrow the gap, and make donors and acceptors shallower. A carrier spreads over the cell if its mean weight on the outer half of the atoms is over 60% of that on all. A charge that is only such a carrier isn't counted, and a method that doesn't hold a charge has no value for its levels. A defect that is positive at mid-gap acts as a donor, and one that is negative as an acceptor, while a neutral one may still be a deep trap. There two charges are given where a level lies within 0.1 eV, and a neutral defect's spread carrier counts as given up. The screening length is 2π times the in-plane polarisability. One-electron levels are Kohn–Sham eigenvalues above that method's valence band, aligned by the far atoms with no charge correction. They're among the ten bands on either side of the last filled one, less those that spread over the cell. Without spin or spin–orbit coupling each holds two electrons. HSE06's solid reservoirs have r²SCAN+rVV10's cells, which are scaled to its own minimum unless they hold layers, chains or molecules. In a limit that is rich in one of the host's elements, the monolayer sets the other's, and no further compound is considered. A method in which the monolayer is unstable against its elements has no such limits. Heights count from the bent sheet, and nearest atoms are in Å from the defect's middle, with z along the normal. Moments are Hirshfeld's. A small v is a vacancy.", "notes": ["In HSE06 the level to the charge +2 lies well inside the valence band, and isn't listed.", "In HSE06 the level to the charge -2 lies well inside the conduction band, and isn't listed."], "host_values": {"vacuum": "Energies count from the mean of the two faces' vacuum levels. In HSE06 that of the S face, at positive z, lies 0.78 eV above the Se face's.", "lattice_constants_Å": {"HSE06": [3.215], "r²SCAN+rVV10": [3.237], "rev-vdW-DF2": [3.236]}, "bonds_in_HSE06_Å": {"Mo–S": [2.4], "Mo–Se": [2.5]}, "band_gap_eV": {"HSE06": 2.1, "screened hybrid": 2.59, "r²SCAN+rVV10": 1.67, "rev-vdW-DF2": 1.61, "r²SCAN+rVV10 with spin–orbit coupling": 1.6, "G₀W₀ from r²SCAN, on HSE06's structure": 2.33}, "valence_band_from_the_vacuum_eV": {"HSE06": -6.07, "screened hybrid": -6.33, "r²SCAN+rVV10": -5.88, "rev-vdW-DF2": -5.86, "r²SCAN+rVV10 with spin–orbit coupling": -5.82}, "static_screening_length_in_r²SCAN+rVV10_Å": 46.3, "formation_energy_eV_per_formula_unit": {"HSE06": -2.58, "r²SCAN+rVV10": -2.38, "rev-vdW-DF2": -2.23}}, "formation_energy_when_neutral_eV": {"from diamond-structure Si and α-S": {"HSE06": 3.39, "r²SCAN+rVV10": 3.47, "rev-vdW-DF2": 3.27}}, "charge_with_the_Fermi_level_at_mid_gap": {"HSE06": "0", "screened hybrid": "0", "r²SCAN+rVV10": "0", "rev-vdW-DF2": "0"}, "charges_stable_within_the_gap": {"HSE06": [0, -1], "screened hybrid": [1, 0, -1]}, "charge_transition_levels": [{"transition": "(+1/0)", "from_the_vacuum_eV": {"HSE06": -6.2, "screened hybrid": -6.16, "r²SCAN+rVV10": -6.12, "rev-vdW-DF2": -6.11, "r²SCAN+rVV10 with spin–orbit coupling": -6.09}, "above_the_valence_band_eV": {"HSE06": -0.13, "screened hybrid": 0.17, "r²SCAN+rVV10": -0.24, "rev-vdW-DF2": -0.24, "r²SCAN+rVV10 with spin–orbit coupling": -0.27}, "below_the_conduction_band_eV": {"HSE06": 2.24, "screened hybrid": 2.42, "r²SCAN+rVV10": 1.91, "rev-vdW-DF2": 1.86, "r²SCAN+rVV10 with spin–orbit coupling": 1.87}}, {"transition": "(0/-1)", "from_the_vacuum_eV": {"HSE06": -4.85, "screened hybrid": -4.94, "r²SCAN+rVV10": -4.89, "rev-vdW-DF2": -4.83, "r²SCAN+rVV10 with spin–orbit coupling": -4.89}, "above_the_valence_band_eV": {"HSE06": 1.22, "screened hybrid": 1.4, "r²SCAN+rVV10": 0.99, "rev-vdW-DF2": 1.03, "r²SCAN+rVV10 with spin–orbit coupling": 0.93}, "below_the_conduction_band_eV": {"HSE06": 0.89, "screened hybrid": 1.19, "r²SCAN+rVV10": 0.68, "rev-vdW-DF2": 0.59, "r²SCAN+rVV10 with spin–orbit coupling": 0.67}}], "agreement_of_the_methods": "HSE06, r²SCAN+rVV10 and rev-vdW-DF2 agree on the sign of the formation energy from the elements, and span 0.20 eV, or 6% of the largest. HSE06, screened hybrid, r²SCAN+rVV10 and rev-vdW-DF2 agree on its charge at mid-gap. From the vacuum, the 4 functionals' (+1/0) levels span 0.09 eV, or 4% of HSE06's gap. From the vacuum, the 4 functionals' (0/-1) levels span 0.11 eV, or 5% of HSE06's gap.", "states": [{"charge": 1, "method": "HSE06", "net_spin_μB": 1, "structure": "One Si lies 0.26 Å inwards and 0.06 Å sideways from a site of S, with 3 Mo at 2.34, 2.39 and 2.41 Å and 1 Se at 2.77 Å.", "largest_moments_μB": ["Mo 0.28", "Mo 0.19", "Mo 0.11", "Mo 0.07", "Si 0.05"], "Bader_charges_e": ["Si +0.38"], "one_electron_levels_in_the_gap_eV": {"HSE06": ["1.39: up, empty, 44% on Si, 32% on Mo, 15% on S, 9% on Se", "1.95: up, empty, 76% on Mo, 13% on Se, 11% on S", "2.09: up, empty, 65% on Mo, 21% on Se, 14% on S", "0.40: down, empty, 63% on Mo, 15% on S, 13% on Se, 9% on Si", "1.43: down, empty, 43% on Si, 32% on Mo, 15% on S, 9% on Se"], "r²SCAN+rVV10 with spin–orbit coupling": ["0.08: empty", "1.00 (×2): empty"]}, "charge_correction_eV": 0.77, "nearest_atoms": ["Si 0.00 0.00 1.38", "Mo 0.04 -1.98 0.13", "Mo -1.70 1.11 0.14", "Mo 1.75 1.09 0.13", "Se 0.02 0.06 -1.38", "S -1.61 -2.80 1.65", "S -3.24 0.07 1.64", "S 3.29 0.06 1.64", "S 1.67 -2.80 1.65", "S 1.65 2.91 1.65", "S -1.61 2.92 1.66", "Mo -3.19 -1.81 0.12"], "next_states_found": [{"higher_by_eV": {"HSE06": 0.24}, "net_spin_μB": 3, "structure": "One Si lies 0.17 Å outwards from a site of S, with 3 Mo at 2.53 Å."}]}, {"charge": 0, "method": "HSE06", "net_spin_μB": 0, "structure": "One Si lies 0.28 Å inwards from a site of S, with 3 Mo at 2.37 Å and 1 Se at 2.77 Å.", "Bader_charges_e": ["Si +0.41"], "one_electron_levels_in_the_gap_eV": {"HSE06": ["1.59: empty, 44% on Si, 32% on Mo, 15% on S, 10% on Se"], "r²SCAN+rVV10 with spin–orbit coupling": ["1.07 (×2): empty"]}, "nearest_atoms": ["Si 0.00 0.00 1.35", "Mo 0.00 -2.02 0.10", "Mo 1.74 1.01 0.10", "Mo -1.75 1.01 0.10", "Se 0.00 0.00 -1.42", "S -1.64 2.84 1.63", "S 1.64 -2.83 1.63", "S -3.27 0.00 1.63", "S -1.64 -2.83 1.63", "S 3.27 0.00 1.63", "S 1.63 2.84 1.63"], "next_states_found": [{"higher_by_eV": {"HSE06": 0.31}, "net_spin_μB": 2, "structure": "One Si lies 0.08 Å outwards and 0.12 Å sideways from a site of S, with 3 Mo at 2.45 (×2) and 2.58 Å."}]}, {"charge": -1, "method": "HSE06", "net_spin_μB": 1, "structure": "One Si lies on a site of S, with 3 Mo at 2.46 Å.", "largest_moments_μB": ["Si 0.59", "Mo 0.07", "Mo 0.07", "Mo 0.07"], "Bader_charges_e": ["Si +0.22"], "one_electron_levels_in_the_gap_eV": {"HSE06": ["0.21 (×2): up, filled, 63% on Mo, 15% on Se, 13% on S, 9% on Si", "0.36: up, filled, 41% on Si, 37% on Mo, 16% on S, 6% on Se", "0.29 (×2): down, filled, 60% on Mo, 15% on Se, 14% on S, 12% on Si", "2.02: down, empty, 40% on Si, 35% on Mo, 15% on S, 10% on Se"], "r²SCAN+rVV10 with spin–orbit coupling": ["0.15: filled", "0.22 (×2): filled", "0.29: filled", "0.35: filled", "1.58: empty"]}, "charge_correction_eV": 0.73, "nearest_atoms": ["Si 0.00 0.00 1.60", "Mo -1.65 0.96 0.05", "Mo 0.00 -1.91 0.05", "Mo 1.65 0.95 0.05", "Se 0.00 0.00 -1.57", "S 1.61 -2.78 1.59", "S -3.22 0.00 1.59", "S -1.61 2.79 1.59", "S 3.22 0.00 1.59", "S 1.60 2.79 1.59", "S -1.61 -2.78 1.59"]}], "lowest_neutral_shapes_of_the_search": [{"method": "r²SCAN+rVV10, roughly, in the small cell", "above_the_lowest_eV": 0.0, "net_spin_μB": 0, "structure": "One Si lies 0.27 Å inwards from a site of S, with 3 Mo at 2.38 Å."}, {"method": "r²SCAN+rVV10, roughly, in the small cell", "above_the_lowest_eV": 0.26, "net_spin_μB": 2, "structure": "One Si lies 0.08 Å outwards and 0.10 Å sideways from a site of S, with 3 Mo at 2.45, 2.47 and 2.57 Å."}, {"method": "r²SCAN+rVV10, roughly, in the small cell", "above_the_lowest_eV": 2.33, "net_spin_μB": 0, "structure": "One Si lies 1.59 Å from the sheet's middle plane, bridging two atoms, with 1 S at 2.11 Å and 3 Mo at 2.34, 2.55 and 2.80 Å. A site of S is empty, and around it Mo–Mo is 2.82, 3.20 and 3.39 Å, against 3.24 Å in the perfect sheet. Of the host's atoms, these have drawn together: Mo–Mo from 3.24 to 2.82 Å. Of the host's atoms, these have drawn apart: Mo–S from 2.41 to 3.63 Å."}], "run_times": ["r²SCAN+rVV10 single point in our DFT code (48 atoms): 18 s on 4 vCPUs (AMD EPYC).", "r²SCAN+rVV10 rough relaxations of the search, up to eight in turn, in our DFT code, 20 runs (48 atoms): 39 to 1,425 s each on 4 vCPUs (AMD EPYC 9755).", "relaxations with a learned potential, and not DFT (48 atoms): 9 s on one shared H100.", "r²SCAN+rVV10 single point in our DFT code, 7 runs (108 atoms): 32 to 131 s each on 16 vCPUs (AMD EPYC, AMD EPYC 9755, Intel Xeon 6975P-C).", "r²SCAN+rVV10 relaxation in our DFT code, 11 runs (108 atoms): 84 to 361 s each on 16 vCPUs (AMD EPYC 9755).", "HSE06 single point in our DFT code (108 atoms): 18 s on one H200.", "HSE06 relaxation in our DFT code, 12 runs (108 atoms): 12 to 29 s each on one H100.", "HSE06 search for a lower electronic state in our DFT code, 5 runs (108 atoms): 40 to 91 s each on one H100.", "r²SCAN+rVV10 search for a lower electronic state in our DFT code, 6 runs (108 atoms): 388 to 610 s each on 16 vCPUs (AMD EPYC 9755, Intel Xeon 6975P-C).", "screened hybrid single point in our DFT code (108 atoms): 24 s on one H200.", "screened hybrid single point with a search for a lower electronic state in our DFT code, 5 runs (108 atoms): 40 to 94 s each on one H100.", "rev-vdW-DF2 single point in our DFT code (108 atoms): 30 s on 16 vCPUs (AMD EPYC).", "rev-vdW-DF2 relaxation with a search for a lower electronic state in our DFT code, 5 runs (108 atoms): 69 to 320 s each on 16 vCPUs (AMD EPYC 9755, Intel Xeon 6975P-C).", "r²SCAN+rVV10 spin–orbit single point in our DFT code (108 atoms): 14 s on one H200.", "r²SCAN+rVV10 spin–orbit single point with a search for a lower electronic state in our DFT code, 5 runs (108 atoms): 18 to 42 s each on one H100."]}